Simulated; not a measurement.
{"formula": "Ti2V2Rh", "space_group": "I4/mmm", "property": "Bader charges", "method": {"name": "r²SCAN, with Bader's analysis of the density", "program": "our DFT code", "known_error": "In our tests on over 100 crystals, our DFT code's and VASP's mean charges of an element differed by 0.01 e in the median, and by about 0.3 e at most, in perchlorates, where our DFT code's match a calculation with all the electrons."}, "notes": ["A Bader charge is not an oxidation state: in a salt it's usually smaller, and in an alloy it also counts how the atoms share the space.", "Our own script averages the atoms' charges, and gives any maximum of the density on a bond between two like atoms of a non-metal or metalloid to those atoms.", "Electrons between the atoms, as in an electride, count as an atom's unless the density has a maximum there."], "caution": "The crystal's structure or ground state is in some doubt; see the notes after the results.", "values": {"mean_charges_e": {"Ti": 1.09, "V": -0.26, "Rh": -1.66}, "mean_basin_volumes_Å3": {"Ti": 10.9, "V": 14.9, "Rh": 21.2}}, "structure": {"cell": {"a": 3.074, "c": 15.405}, "sites": [["Ti", "4e", 0, 0, 0.3978], ["V", "4e", 0, 0, 0.206], ["Rh", "2a", 0, 0, 0]], "relaxed_in": "r²SCAN", "starting_structure": "a calculated one from the Alexandria database"}, "ground_state": {"method": "r²SCAN", "program": "our DFT code", "energy_above_hull_meV_per_atom": 0, "magnetic_order": "antiferromagnetic"}, "notes_on_the_results": {"notes": ["The remaining notes are on the crystal's structure and ground state.", "DFT often gives a metal weak moments that the real one lacks, so this one's may not be real.", "In its magnetic order, a distortion strains the crystal by up to 0.7%, which is averaged out in the structure that is given."]}, "run_times": {"this_property": ["Our DFT code, r²SCAN single point with Bader charges (10 atoms, 800 k-points, spin-polarised): 79 s on 16 vCPUs (AMD EPYC)."]}}